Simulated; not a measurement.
{"title": "Selective deposition: a molecule's loss from a full layer of AcOH [acetic acid] on bare TiN(100), by H₂O [water]", "notation": "A star marks what is bound to the surface. Where an atom or a bond is called the face's, it may be the layer's.", "scope": "Only a few sorts of loss were searched, and “the by-product” is whatever leaves the layer. The co-reactant has to react within the layer. Any that splits elsewhere on the metal and diffuses in is left out. No other isomer of what leaves was searched.", "series": [{"series": "Selective deposition: a molecule's loss from a layer of AcOH [acetic acid] on each surface, by H₂O [water]", "what_changes": "the surface"}, {"series": "Selective deposition: a molecule's loss from a layer of each inhibitor on bare TiN(100), by H₂O [water]", "what_changes": "the inhibitor"}, {"series": "Selective deposition: a molecule's loss from a layer of AcOH [acetic acid] on bare TiN(100), by each co-reactant", "what_changes": "the co-reactant"}], "method": {"slab": "The slab was cut from the bulk crystal, with 4 atomic layers. The lowest 2 are held at the bulk's places. Its pattern was then repeated in a wider cell. It carries a layer of C₂H₃O₂ from AcOH, held by O–Ti bonds (AcOH → C₂H₃O₂* + ½ H₂), with 10 in the cell, or 5.6 per nm². Learned potentials proposed that packing, and it's full by our own criterion. For each sort of loss up to three molecules were tried, from the half that the potential finds better held (or the nearest pairs, for a disulfide), and the easiest is given. A weaker one may go sooner, and the last ones later. For this record DFT relaxed all but the 80 held atoms of the slab's 230 (Ti₈₀C₂₀H₃₀N₈₀O₂₀), in a periodic cell of 13.36 by 13.36 Å at 90° (1.78 nm²) that is 27.5 Å high.", "dft": "Plane-wave PAW DFT, with a cutoff of 540 eV (around which the plane waves fade out), a 2×2 mesh of k-points shifted from Γ by 0.5 and 0.5 of a step, Gaussian smearing of 0.2 eV and a dipole correction. Each gas is one molecule in a box, at the same cutoff. Structures were converged on r²SCAN+rVV10's own forces, to 0.03 eV/Å unless a doubt says otherwise, by our optimiser, in which a learned potential only chooses the next point. Each energy is then a single point with a search for lower electronic states, magnetic ones included. The values in optB88-vdW, rev-vdW-DF2 and RPBE are such single points on r²SCAN+rVV10's structures, and not those methods' own minima or saddles. RPBE has no dispersion term, so can put a state that dispersion binds, as it does a large adsorbed molecule, far too high.", "search_for_poses": "The bound state is the lowest unreacted one that the searches for reactions met, so only places near the reacting sites were tried.", "search_for_reactions": "The sorts of reaction were chosen by rule, from the molecule's groups and the face's sites. Each was searched with the potential PET-MAD (PET-MAD-S 1.6, learned from r²SCAN without spin), with D3(BJ) added, from many docked starts at a few sites of each kind, by climbing from half-made bonds and by driving them. DFT followed the likeliest paths of the likeliest sorts, going by their tops and by how firmly their products are held. A product is its own path's, and a lower one may lie at another site. A saddle has a negative curvature in DFT, and was followed down on both sides. No barrier was searched for between the gas, the bound state and a path's own start. A lower path, or another reaction altogether, may exist.", "warnings": "The optimiser's points go through the program's interface for dynamics, which can warn of a trajectory's energy whenever the search jumps to an unrelated structure. A real change of electronic state at a given structure shows against its single point, and is then listed as a doubt.", "states": "All of these are r²SCAN+rVV10's, unless a key names another method. An atom's number is its place in the cell, and a bonded neighbour is any atom within about 1.3 times the sum of the covalent radii, which at a saddle can be a mere contact. Energies count from the surface before the step, with any arriving gas far away. An imaginary wavenumber is from DFT's curvature along a direction that the optimiser's model gave, so its size is a lower limit. Where a molecule has no bound empty level, its LUMO is a state of its box. The dipole is the whole cell's, and is positive where its positive end is on top. Lists of vibrations hold the other atoms still, and so can give a smaller imaginary one. Positions are those of the molecule and the atoms that hold it, with the vacuum along +z."}, "known_errors": ["This method's transition states missed our check against measurements: r²SCAN+rVV10 put 18 of 19, mostly of small molecules on silicon and metals, lower against the gas than experiments do, and was off by 0.38 eV on average (76% of their mean size, or 3.7 decades in a rate at 250 °C), and rev-vdW-DF2 by 0.30 eV (59%). A second check judged r²SCAN+rVV10's mean errors by pass marks that we fixed beforehand. Its measurements are mostly of small molecules, and its desorptions mostly of weakly bound ones, near 200 K. The 55 free-energy barriers to desorption from metals were 22% off, mostly too high, which passes, but is no better than guessing one value for all (rev-vdW-DF2 was 30% off, mostly too low, and misses). Without Au and Ag r²SCAN+rVV10's error is 32%, which would miss. The 31 on bare oxides and graphite were 18% off, which passes (rev-vdW-DF2 was 29% off, and misses). The 20 prefactors of desorption were 1.5 decades off, mostly too high, which only just passes, but is no better than guessing one value for all. The 16 free-energy barriers to a first reaction on metals were 26% off, mostly too low, which misses (rev-vdW-DF2 was 26% off, mostly too low, and misses). The 14 free-energy barriers to a layer's decomposition on metals were 51% off, mostly too high, which misses, and is no better than guessing one value for all (rev-vdW-DF2 was 50% off, and misses). The worst was four times too high, in a perfect layer that left its fragments no free site, and 3 more layers gave no value. The 10 chances that a precursor reacts at a collision were 4.2 decades off, too high in 8, which misses, and is no better than guessing one value for all (rev-vdW-DF2 was 4.0 decades off, too high in 8, and misses). About half of those references are our estimates from the dose that saturates a face, whereas the calculation is for its best site. The 12 chances that H₂ or CH₄ reacts at a collision with a metal were 1.6 decades off, too high in 12, which passes (rev-vdW-DF2 was 1.0 decades off, too high in 10, and passes). The 43 full layers' densities were 27% off, which misses. On metals the outcome was right for 42 of 43 molecules that react on heating, and 18 of 27 that leave whole, which misses. Another 5 of its slowest cases hadn't ended. No rate was checked for a precursor of Mo, Ru or Hf, on a native oxide, or for any precursor on a layer.", "Outside the rates, energies are electronic ones, extrapolated to no smearing, with no zero-point, thermal or entropy terms and no spin–orbit coupling. They hold for this slab and coverage, and the slab's size wasn't varied for this case.", "The layer is one small, perfect patch, and its neighbours' rearranging adds noise to every energy. A molecule beside a gap, a step or an earlier loss may go much sooner. One that has made further bonds to the face or to its neighbours, which this layer leaves out, may go much later.", "These are calculated steps on ideal slabs, and no forecast of whether or where a film grows, even where the methods agree. A rule that we built on such steps called 22 of 50 published cases of selective deposition rightly (44%), where always saying “no selectivity” gets 25."], "binding": {"value": {"quantity": "adsorption energy, which is negative where it binds. With its sign turned it's the barrier to desorption, if none lies in the way of adsorption", "eV": {"r²SCAN+rVV10": -0.74, "optB88-vdW": -0.7, "rev-vdW-DF2": -0.64, "RPBE": -0.11}, "agreement": "The slab's 3 methods with dispersion agree on the sign, and span 0.10 eV, or 14% of r²SCAN+rVV10's value. RPBE, without dispersion, has the same sign as r²SCAN+rVV10."}, "held_by": "2 hydrogen bonds between its H and the face's O", "shortest_distances_Å": {"its H to the face's O": 1.97}, "states": {"the surface alone": {"bonded_neighbours_Å": {"O164": "C162 1.26, Ti124 2.05", "O205": "C204 1.26, Ti130 2.06"}, "bader_charges_e": {"O164": -1.25, "O205": -1.25}, "work_function_eV": 2.8, "dipole_e_Å": -0.32}, "the free molecule": {"bonded_neighbours_Å": {"O231": "H232 0.96, H233 0.96", "H232": "O231 0.96", "H233": "O231 0.96"}, "bader_charges_e": {"O231": -1.13, "H232": 0.57, "H233": 0.57}, "homo_lumo_gap_eV": {"r²SCAN+rVV10": 7.22}}, "the bound molecule": {"bonded_neighbours_Å": {"O164": "C162 1.27, Ti124 2.08", "O205": "C204 1.27, Ti130 2.09", "O231": "H233 0.97, H232 0.97", "H232": "O231 0.97", "H233": "O231 0.97"}, "bader_charges_e": {"O164": -1.26, "O205": -1.26, "O231": -1.21, "H232": 0.6, "H233": 0.59, "sum over the atoms from the gas": -0.02}, "work_function_eV": 3.05, "dipole_e_Å": -0.57}}, "vibrations": {"method": "r²SCAN+rVV10, harmonic, with imaginary wavenumbers written as negative", "moving_atoms": "H2O3", "zero_point_energy_less_the_reactants_eV": 0.09, "wavenumbers_per_cm": [3703, 3648, 1698, 970, 966, 571, 523, 512, 463, 411, 297, 288, 149, 142, 117]}, "positions_Å": "Ti124 1.35 -2.65 12.36; Ti130 5.34 -4.00 12.36; C162 0.79 -1.25 14.97; O164 1.25 -2.30 14.41; C204 6.74 -3.44 14.97; O205 5.68 -3.85 14.41; O231 3.44 -3.39 16.23; H232 4.12 -3.64 15.58; H233 2.71 -3.12 15.65"}, "reactions": [{"sort": "the group's replacement by the co-reactant", "equation": "C₂H₃O₂* + H₂O → AcOH + OH*", "reacting_bonds": {"where_the_path's_search_began": "at a Ti atom bonded to five N and one O, for the third molecule that was tried", "bonds_to_form": ["H232–O178"], "bonds_to_break": ["O231–H232"], "pairs_that_the_search_drew_together": ["O231–Ti122"], "bonds_free_to_break_or_stay": ["O177–Ti134", "O178–Ti122"]}, "outcome": "Two saddles were found on the path.", "doubts": ["Some of these results are doubtful; see the notes after them."], "values": [{"quantity": "barrier, from the bound molecule to the highest saddle", "eV": {"r²SCAN+rVV10": 1.35, "optB88-vdW": 1.34, "rev-vdW-DF2": 1.33, "RPBE": 1.42}, "agreement": "The slab's 3 methods with dispersion span 0.02 eV, or 1% of r²SCAN+rVV10's value."}, {"quantity": "energy of the highest saddle, from the reactants apart", "eV": {"r²SCAN+rVV10": 0.61, "optB88-vdW": 0.64, "rev-vdW-DF2": 0.69, "RPBE": 1.31}, "agreement": "The slab's 3 methods with dispersion agree on the sign, and span 0.08 eV, or 13% of r²SCAN+rVV10's value. RPBE, without dispersion, has the same sign as r²SCAN+rVV10."}, {"quantity": "reaction energy with all the products on the surface, from the reactants apart", "eV": {"r²SCAN+rVV10": 0.47, "optB88-vdW": 0.5, "rev-vdW-DF2": 0.58, "RPBE": 1.19}, "agreement": "The slab's 3 methods with dispersion agree on the sign, and span 0.11 eV, or 23% of r²SCAN+rVV10's value. RPBE, without dispersion, has the same sign as r²SCAN+rVV10."}, {"quantity": "reaction energy with the by-product in the gas, from the reactants apart", "eV": {"r²SCAN+rVV10": 1.49, "optB88-vdW": 1.52, "rev-vdW-DF2": 1.41, "RPBE": 0.81}, "agreement": "The slab's 3 methods with dispersion agree on the sign, and span 0.11 eV, or 7% of r²SCAN+rVV10's value. RPBE, without dispersion, has the same sign as r²SCAN+rVV10."}, {"quantity": "desorption energy of the by-product, which includes the surface's relaxation afterwards, with no barrier searched for", "eV": {"r²SCAN+rVV10": 1.02, "optB88-vdW": 1.02, "rev-vdW-DF2": 0.83, "RPBE": -0.37}, "agreement": "The slab's 3 methods with dispersion agree on the sign, and span 0.19 eV, or 19% of r²SCAN+rVV10's value. RPBE, without dispersion, has the opposite sign to r²SCAN+rVV10."}], "states": [{"state": "the path's start", "is": "a minimum", "energy_eV": -0.33, "lengths_Å": {"H232–O178": 1.8, "O231–H232": 0.97, "O231–Ti122": 4.34, "O177–Ti134": 2.04, "O178–Ti122": 2.09}}, {"state": "saddle 1", "is": "a saddle", "energy_eV": 0.61, "lengths_Å": {"H232–O178": 1.72, "O231–H232": 0.97, "O231–Ti122": 4.4, "O177–Ti134": 1.9, "O178–Ti122": 3.83}, "angles_deg": {"O231–H232–O178": 177, "Ti122–O178–H232": 82}, "imaginary_wavenumber_per_cm": 46, "bonded_neighbours_Å": {"Ti122": "N102 1.99, N157 2.09, N152 2.10, N143 2.10, N151 2.11", "Ti134": "O177 1.90, N147 2.11, N151 2.12, N152 2.13, N146 2.13, N114 2.21", "O177": "C176 1.30, Ti134 1.90", "O178": "C176 1.22", "O231": "H233 0.97, H232 0.97", "H232": "O231 0.97"}, "bader_charges_e": {"Ti122": 1.89, "Ti134": 2.04, "O177": -1.24, "O178": -1.26, "O231": -1.23, "H232": 0.63}, "work_function_eV": 3.28, "dipole_e_Å": -0.79}, {"state": "intermediate 1", "is": "a minimum", "energy_eV": -0.56, "lengths_Å": {"H232–O178": 1.48, "O231–H232": 1.03, "O231–Ti122": 2.07, "O177–Ti134": 1.95, "O178–Ti122": 4.07}}, {"state": "saddle 2", "is": "a saddle", "energy_eV": 0.49, "lengths_Å": {"H232–O178": 0.97, "O231–H232": 2.48, "O231–Ti122": 1.87, "O177–Ti134": 2.12, "O178–Ti122": 3.97}, "angles_deg": {"O231–H232–O178": 96, "Ti122–O178–H232": 86}, "imaginary_wavenumber_per_cm": 67, "bonded_neighbours_Å": {"Ti122": "O231 1.87, N152 2.11, N143 2.12, N157 2.13, N151 2.13, N102 2.27", "Ti134": "N114 2.09, N147 2.10, N146 2.11, N151 2.13, N152 2.13, O177 2.12", "O177": "C176 1.22, Ti134 2.12", "O178": "H232 0.97, C176 1.33", "O231": "H233 0.97, Ti122 1.87", "H232": "O178 0.97"}, "bader_charges_e": {"Ti122": 2.06, "Ti134": 1.96, "O177": -1.27, "O178": -1.15, "O231": -1.19, "H232": 0.6}, "work_function_eV": 2.6, "dipole_e_Å": -0.13}, {"state": "the path's end", "is": "a minimum", "energy_eV": 0.46, "lengths_Å": {"H232–O178": 0.96, "O231–H232": 3.28, "O231–Ti122": 1.86, "O177–Ti134": 2.12, "O178–Ti122": 4.46}, "bonded_neighbours_Å": {"Ti122": "O231 1.86, N152 2.11, N143 2.12, N157 2.13, N151 2.13, N102 2.29", "Ti134": "N114 2.09, N147 2.11, N146 2.11, N151 2.12, N152 2.14, O177 2.12", "O177": "C176 1.22, Ti134 2.12", "O178": "H232 0.96, C176 1.34", "O231": "H233 0.97, Ti122 1.86", "H232": "O178 0.96"}, "bader_charges_e": {"Ti122": 2.06, "Ti134": 1.96, "O177": -1.27, "O178": -1.13, "O231": -1.17, "H232": 0.58}, "work_function_eV": 2.51, "dipole_e_Å": -0.04}, {"state": "the surface after the step", "is": "a minimum", "lengths_Å": {"O231–Ti122": 1.82}, "bonded_neighbours_Å": {"Ti122": "O231 1.82, N152 2.11, N151 2.13, N143 2.13, N157 2.13, N102 2.34", "Ti134": "N114 1.98, N147 2.10, N146 2.11, N151 2.11, N152 2.11", "O231": "H233 0.97, Ti122 1.82"}, "bader_charges_e": {"Ti122": 2.07, "Ti134": 1.87, "O231": -1.14}, "work_function_eV": 2.89, "dipole_e_Å": -0.41}, {"state": "the leaving gas", "is": "a molecule of C₂H₄O₂", "lengths_Å": {"H232–O178": 0.97}, "bonded_neighbours_Å": {"O177": "C176 1.20", "O178": "H232 0.97, C176 1.36", "H232": "O178 0.97"}, "bader_charges_e": {"O177": -1.23, "O178": -1.15, "H232": 0.59}, "homo_lumo_gap_eV": {"r²SCAN+rVV10": 6.05}}], "vibrations_at_its_top": {"method": "r²SCAN+rVV10, harmonic, with imaginary wavenumbers written as negative", "moving_atoms": "C2H5O4", "zero_point_energy_less_the_reactants_eV": 0.09, "wavenumbers_per_cm": [3744, 3569, 3147, 3111, 3036, 1680, 1657, 1466, 1450, 1373, 1297, 1052, 1030, 956, 951, 649, 625, 595, 549, 508, 502, 431, 298, 285, 256, 162, 149, 138, 115, 101, 88, 74, -41]}, "positions_Å": {"saddle 1": "N102 2.67 1.34 10.24; N114 1.33 4.01 10.27; Ti122 2.67 1.36 12.23; Ti134 1.34 4.01 12.48; N143 4.67 0.70 12.29; N146 -0.68 4.68 12.34; N147 2.01 6.00 12.28; N151 0.67 2.00 12.33; N152 3.35 3.34 12.34; N157 2.04 -0.64 12.31; C175 0.13 4.23 16.40; C176 0.92 3.39 15.44; O177 1.32 4.04 14.38; O178 1.19 2.22 15.65; H179 -0.22 3.63 17.24; H180 -0.71 4.68 15.87; H181 0.76 5.04 16.77; O231 2.99 0.40 16.51; H232 2.37 1.08 16.19; H233 3.19 -0.13 15.72", "the surface after the step": "N102 2.67 1.35 10.25; N114 1.33 4.01 10.24; Ti122 2.67 1.36 12.59; Ti134 1.33 4.01 12.23; N143 4.67 0.70 12.27; N146 -0.66 4.68 12.38; N147 2.01 5.99 12.30; N151 0.67 2.01 12.33; N152 3.34 3.35 12.35; N157 2.03 -0.65 12.28; O231 2.71 1.28 14.42; H233 3.02 0.44 14.76"}, "notes_on_the_results": {"doubts": ["The path's start lies 0.41 eV above the adsorbed complex. No path up to it was converged, so a higher saddle may lie there.", "At saddle 1 none of the step's own bonds is clearly forming or breaking: each is either well beyond a bond's length or little changed by the unstable mode, in which H179 moves most. So it's either a very loose saddle or that of another motion on the way, such as a group's turning. Values that rest on it are this path's, and a better path may lie lower."]}}], "rates": {"about": "Rates are by transition-state theory, from each named method's energies on r²SCAN+rVV10's structures, with a value for each temperature. The spread is the range of the methods' logarithms. rev-vdW-DF2 and optB88-vdW are close kin, so their agreement shows little. Gases are ideal, with their translation, rigid rotation, symmetry number and spin. Calculated vibrations are r²SCAN+rVV10's harmonic ones, of the whole molecule and of the surface's light atoms that it engages. A small imaginary one counts as real, and any under 50 cm⁻¹ is raised to that. Every site is taken to cover 0.2 nm², to match the calculated one, to ignore its neighbours and to trap each molecule that strikes it while it's empty. Desorption follows from that by detailed balance. “At once” marks a constant over kT/h, about 10¹³ s⁻¹, where this theory fails and no spread is given. A reaction's rate is how fast an unreacted site is converted for good, if that were its only reaction. A layer's group that leaves as a molecule counts as lost only once it's in the gas. The rate includes the wait for a molecule, so it can't exceed the collisions, and methods that all reach that limit may still differ on the barrier. Tunnelling, other conformers and a weakly bound molecule's free gliding are left out, so the spread isn't the whole error. These are single steps on an ideal face, and not rates of growth.", "celsius": [150, 250, 350, 450], "gas_pressure_Pa": 10, "log10_collisions_with_a_site_per_second": [4.8, 4.7, 4.7, 4.7], "the_whole_molecule": {"vibrations": "calculated", "entropy_of_adsorption_J_per_mol_K_at_250_C_and_1_bar": -138, "desorption": {"log10_prefactor_per_second_at_250_C": 15.7, "arrhenius_activation_energy_eV_at_250_C": {"r²SCAN+rVV10": 0.63, "rev-vdW-DF2": 0.52, "optB88-vdW": 0.59}, "log10_rate_constant_per_second": {"r²SCAN+rVV10": [8.2, 9.7, 10.6, 11.3], "rev-vdW-DF2": [9.5, 10.7, 11.5, 12.0], "optB88-vdW": [8.7, 10.0, 10.9, 11.6], "spread": [1.3, 1.0, 0.9, 0.7]}}, "log10_share_of_sites_taken_if_it_did_not_react": {"r²SCAN+rVV10": [-3.4, -4.9, -5.9, -6.6], "rev-vdW-DF2": [-4.7, -5.9, -6.8, -7.4], "optB88-vdW": [-3.9, -5.3, -6.2, -6.9], "spread": [1.3, 1.0, 0.9, 0.8]}}, "reactions": [{"equation": "C₂H₃O₂* + H₂O → AcOH + OH*", "vibrations": "calculated", "over_its_transition_state_from_the_bound_molecule": {"log10_prefactor_per_second_at_250_C": 12.7, "arrhenius_activation_energy_eV_at_250_C": {"r²SCAN+rVV10": 1.35, "rev-vdW-DF2": 1.33, "optB88-vdW": 1.34}, "log10_rate_constant_per_second": {"r²SCAN+rVV10": [-3.4, -0.3, 1.7, 3.3], "rev-vdW-DF2": [-3.2, -0.1, 1.9, 3.4], "optB88-vdW": [-3.3, -0.2, 1.8, 3.3], "spread": [0.2, 0.2, 0.2, 0.1]}}, "log10_reverse_rate_constant_per_second": {"r²SCAN+rVV10": [11.2, 11.5, 11.8, 11.9], "rev-vdW-DF2": [11.6, 11.9, 12.1, 12.2], "optB88-vdW": [11.3, 11.6, 11.9, 12.0], "spread": [0.4, 0.4, 0.3, 0.3]}, "desorption_of_its_by_product": {"log10_prefactor_per_second_at_250_C": 17.6, "arrhenius_activation_energy_eV_at_250_C": {"r²SCAN+rVV10": 0.91, "rev-vdW-DF2": 0.72, "optB88-vdW": 0.91}, "log10_rate_constant_per_second": {"r²SCAN+rVV10": [6.8, 8.9, 10.3, 11.2], "rev-vdW-DF2": [9.1, 10.7, 11.8, 12.6], "optB88-vdW": [6.8, 8.9, 10.3, 11.2], "spread": [2.3, 1.8, 1.5, 1.4]}}, "log10_chance_that_a_colliding_molecule_reacts_before_it_leaves": {"r²SCAN+rVV10": [-16.0, -12.7, -10.4, -8.8], "rev-vdW-DF2": [-15.2, -12.0, -10.0, -8.8], "optB88-vdW": [-16.5, -13.0, -10.7, -9.1], "spread": [1.3, 1.0, 0.7, 0.3]}, "log10_rate_per_site_per_second": {"r²SCAN+rVV10": [-11.3, -7.9, -5.7, -4.1], "rev-vdW-DF2": [-10.4, -7.3, -5.3, -4.1], "optB88-vdW": [-11.7, -8.3, -6.0, -4.4], "spread": [1.3, 1.0, 0.7, 0.3]}}]}, "run_times": ["r²SCAN+rVV10 relaxation, with the learned potential PET-MAD choosing the steps, 6 runs (225 to 233 atoms): 196 to 564 s each on 16 vCPUs (AMD EPYC).", "r²SCAN+rVV10 single point, with a search for lower electronic states, 7 runs (225 to 233 atoms): 1,141 to 2,231 s each on 16 vCPUs (AMD EPYC, Intel Xeon).", "r²SCAN+rVV10 relaxation of a molecule in the DFT code, with the learned potential PET-MAD choosing the steps, 2 runs (3 to 8 atoms): 14 to 24 s each on 8 vCPUs (AMD EPYC).", "r²SCAN+rVV10 single point of a molecule in the DFT code, with a search for lower electronic states, 2 runs (3 to 8 atoms): 15 to 36 s each on 8 vCPUs (AMD EPYC).", "search for the step's paths with the learned potential PET-MAD and D3(BJ) (233 atoms): 7,381 s on 32 vCPUs (Intel Xeon).", "r²SCAN+rVV10 search for saddles and their ends in the DFT code, with the learned potential PET-MAD choosing the steps (233 atoms): 6,071 s on 16 vCPUs (AMD EPYC).", "a run of the DFT code that needed more memory, 4 runs (230 to 233 atoms): 918 to 2,353 s each on 16 vCPUs (Intel Xeon).", "r²SCAN+rVV10 single point, with a search for lower electronic states, 4 runs (230 to 233 atoms): 751 to 1,781 s each on 32 vCPUs (AMD EPYC, Intel Xeon).", "anneals by molecular dynamics, and relaxations with a learned potential, and not DFT (225 atoms): 58 s on one shared H100.", "rev-vdW-DF2 single point of a molecule in the DFT code, with a search for lower electronic states, 2 runs (3 to 8 atoms): 9 to 49 s each on 8 vCPUs (AMD EPYC, Intel Xeon).", "optB88-vdW single point of a molecule in the DFT code, with a search for lower electronic states, 2 runs (3 to 8 atoms): 16 to 48 s each on 8 vCPUs (AMD EPYC, Intel Xeon).", "RPBE single point of a molecule in the DFT code, with a search for lower electronic states, 2 runs (3 to 8 atoms): 6 to 22 s each on 8 vCPUs (AMD EPYC, Intel Xeon).", "rev-vdW-DF2 single point, with a search for lower electronic states (230 atoms): 509 s on 16 vCPUs (Intel Xeon).", "optB88-vdW single point, with a search for lower electronic states (230 atoms): 2,078 s on 16 vCPUs (Intel Xeon).", "RPBE single point, with a search for lower electronic states (230 atoms): 563 s on 16 vCPUs (AMD EPYC).", "rev-vdW-DF2 single points on 5 structures in the DFT code, with a search for lower electronic states (233 atoms): 2,146 s on 16 vCPUs (AMD EPYC).", "optB88-vdW single points on 5 structures in the DFT code, with a search for lower electronic states (233 atoms): 2,977 s on 16 vCPUs (AMD EPYC).", "RPBE single points on 5 structures in the DFT code, with a search for lower electronic states (233 atoms): 13,154 s on 16 vCPUs (Intel Xeon).", "r²SCAN+rVV10 force constants by finite differences in the DFT code, 6 runs (225 to 233 atoms): 1,363 to 9,573 s each on 16 vCPUs (AMD EPYC, Intel Xeon).", "r²SCAN+rVV10 force constants by finite differences in the DFT code, 2 runs (3 to 8 atoms): 57 to 319 s each on 8 vCPUs (AMD EPYC, Intel Xeon)."]}